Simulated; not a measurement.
{"material": "amorphous SiO₂/largely crystalline HfO₂ with an oxide layer of 50% Pm and 50% Zr, at 3.6×10¹⁴ cations/cm²", "family": "thinner and thicker dipole layers between amorphous silica and largely crystalline hafnia", "design": {"dopant": "Pm", "codopant": "Zr", "share": 50, "cations": 4}, "added_cations_1e14_per_cm2": {"Pm": 1.81, "Zr": 1.81}, "method": "Learned potentials made this structure. NEP89 quenched the two films, and PET-MAD relaxed them, and then, with every mass set to 25 u, melted the middle of the stack at 5000 K, held it at 3200 K for 4.5 ps, cooled it to 1400 K in 9 ps and then to 100 K, and relaxed it. r²SCAN in our DFT code at 500 eV (PAW, Γ point, dipole correction) then relaxed it for up to 12 steps, towards 0.12 eV/Å. Atoms tagged 0 stayed where the potentials put them, and those tagged 2 moved as one body. The undoped stacks' and crystalline oxides' values were calculated beforehand in our DFT code, with the same PAW files. A threshold shift is the vacuum step of a blank, which is the same stack with a layer of HfO₂, less this stack's. The learned potential is poor for open 4f shells, so it melted La in place of Pm, and only the DFT relaxation tells the two apart. There Pm is trivalent, with its 4f electrons held in the core, so their levels are left out of the gap. The blank's layer has as many cations as this one. What HSE06 adds to the blank is taken from a blank with eight. No cell was tested for whether bonds still join the silica to the hafnia.", "check_against_measurements": "At this dose the method failed its check. With La, Al and Y, mean shifts from the blank were 0.165 V off, where predicting no shift gives 0.166, though the three came out in the measured order. From the stack with no layer, which wasn't the check's zero, they were 0.05 V off. The measured values were interpolated or scaled from other doses, and the other elements and quantities are unchecked at this one. No measured shift was compared for Pm. No measured shift was compared for Zr.", "limits": "There is no silicon channel, gate metal or fixed charge, and the layer was put at the interface by hand. The potentials have no explicit long-range electrostatics. PET-MAD's energies favour large dipoles more than r²SCAN's do, so it probably exaggerates differences between layers. The slab's free faces can set its gap. The melt's height is fixed by an assumed volume for each oxide, which the added thickness mostly repeats.", "note": "This is one small glass. Its step scatters from glass to glass by 0.6 to 1.2 V, depending on the layer, so only the mean of many is a prediction. A state's shares are as our DFT code divides it among the atoms, and another division would give other shares.", "caution": "Some of these results are doubtful; see the notes after them.", "zero_of_the_shifts": "The blank only adds HfO₂ to HfO₂, which should shift nothing, yet its vacuum step lies 0.21 ± 0.05 V from that of the stack with no layer, for an unknown cause. So the zero of these shifts is unsure by about that much, and those from the blank were mostly more negative than the measured ones.", "threshold_shift_of_all_cells_V": {"mean": -0.258, "standard_error": 0.069, "cells": 127, "mean_from_the_stack_with_no_layer": -0.045}, "r2SCAN": {"vacuum_step_hafnia_less_silica_eV": -1.464, "slab_gap_eV": 4.488, "highest_filled_state_shares": {"O": 0.94, "Si": 0.0, "Hf": 0.03, "Zr": 0.02, "Pm": 0.0}, "lowest_empty_state_shares": {"O": 0.43, "Si": 0.0, "Hf": 0.56, "Zr": 0.0, "Pm": 0.01}, "threshold_shift_V": -0.906, "largest_force_left_eV_per_angstrom": 0.095, "dopants": {"Pm": {"effective_coordination_number": 6.03, "oxygen_bond_angstrom": 2.43, "share_of_its_oxygens_on_Si": 0.17, "share_of_its_oxygens_on_Hf": 0.83}, "Zr": {"effective_coordination_number": 4.55, "oxygen_bond_angstrom": 2.026, "share_of_its_oxygens_on_Si": 0.5, "share_of_its_oxygens_on_Hf": 0.6}}, "Si_O_Si_bridges": 44, "oxygens_on_one_Si": 8, "O_O_bonds": 0}, "structure_from_the_learned_potentials": {"cell_angstrom": [10.5, 10.5, 28.0], "elements": "O O Si O Si Si Si O O O O Si O O O O O O O Si O Si O Si O Si Si O O Si O Si O O O O O Si O O Si O Si Si O O Si O O O O Si Si O O O Si O Si O O O O O O O O Si O Si Si O O O O O Hf O O Hf Hf Hf O O Hf O O O O O Hf O O Hf Hf Hf Hf O O O O O Hf O Hf O O O Hf O O O O O O O Hf Hf Hf Hf Hf O Hf Hf O O O O O O Hf O O Hf O O O Hf O O Hf O O O O Zr O Pm O Zr O O Pm O O", "tags": "10101110010010010110101010010010010000111011101000000100111001110110001011212111111121122221121212111121122121122222111111212111111121111221111111111111111", "positions_angstrom": [[3.555, 1.319, 9.852], [4.858, 1.587, 7.471], [4.874, 6.723, 9.361], [4.294, 5.002, 6.549], [0.801, 0.257, 12.576], [3.331, 1.576, 11.443], [0.33, 7.821, 11.404], [9.667, 4.363, 5.954], [8.791, 8.791, 8.097], [2.35, 0.433, 12.077], [9.619, 6.216, 7.617], [8.195, 3.984, 6.574], [3.85, 5.898, 10.355], [8.882, 0.385, 5.002], [7.023, 5.058, 6.218], [10.292, 2.818, 9.585], [2.601, 3.229, 5.738], [2.572, 2.977, 11.637], [8.181, 2.544, 10.635], [2.325, 1.642, 5.838], [9.945, 6.779, 12.348], [7.65, 1.052, 5.848], [0.33, 9.274, 12.082], [9.894, 7.629, 8.353], [4.784, 1.674, 12.164], [5.708, 5.776, 6.806], [1.197, 8.036, 6.078], [6.139, 5.616, 12.193], [0.794, 8.129, 7.675], [0.125, 5.529, 6.523], [5.757, 7.598, 10.403], [8.999, 10.402, 8.103], [2.305, 1.253, 7.442], [4.221, 7.369, 12.538], [0.942, 1.291, 5.096], [7.701, 0.554, 7.4], [5.988, 5.991, 8.394], [3.509, 1.893, 8.348], [6.8, 8.117, 12.774], [6.407, 2.608, 14.256], [3.141, 6.433, 11.733], [0.524, 9.231, 5.225], [5.787, 7.199, 11.989], [5.248, 1.512, 13.725], [8.777, 4.594, 13.116], [8.339, 3.732, 8.171], [1.762, 3.964, 12.598], [3.242, 3.494, 8.358], [4.696, 9.592, 6.914], [5.389, 7.23, 6.144], [7.774, 2.646, 5.795], [4.857, 0.524, 6.213], [4.173, 8.086, 6.822], [8.883, 5.107, 10.43], [3.883, 7.493, 8.316], [3.593, 0.827, 5.229], [8.882, 3.687, 9.652], [5.819, 0.032, 13.931], [9.59, 5.22, 11.894], [1.544, 5.079, 7.183], [6.196, 0.616, 5.315], [8.657, 1.145, 16.273], [10.345, 1.321, 11.815], [10.161, 7.634, 9.951], [0.556, 6.672, 5.457], [9.254, 0.296, 9.64], [1.853, 7.308, 11.346], [10.387, 0.167, 5.582], [2.803, 8.039, 5.961], [2.924, 4.26, 6.953], [9.561, 1.635, 10.474], [10.269, 0.291, 7.193], [5.053, 2.742, 19.781], [8.525, 0.988, 20.235], [6.103, 4.489, 21.174], [7.408, 4.351, 16.738], [1.828, 6.236, 22.151], [5.011, 6.253, 19.808], [0.515, 4.502, 11.727], [1.622, 6.061, 18.306], [6.314, 6.227, 16.477], [0.401, 2.445, 15.57], [7.561, 6.175, 14.816], [8.515, 7.877, 20.197], [9.514, 0.987, 21.929], [2.133, 2.865, 16.577], [0.686, 0.678, 16.676], [6.102, 0.989, 21.181], [8.3, 2.737, 22.275], [3.158, 7.987, 22.112], [6.991, 6.242, 20.556], [10.27, 9.333, 17.909], [5.148, 5.042, 15.036], [1.829, 9.733, 22.154], [4.049, 7.988, 20.294], [6.992, 2.738, 20.556], [1.513, 2.726, 18.615], [8.298, 6.231, 22.271], [7.29, 6.511, 18.335], [8.803, 9.763, 14.063], [5.709, 8.012, 15.722], [3.011, 9.875, 16.565], [9.515, 4.487, 21.916], [1.274, 3.399, 14.01], [6.907, 2.292, 16.59], [3.154, 0.985, 22.102], [0.077, 2.729, 21.212], [3.037, 4.435, 18.434], [6.992, 9.739, 20.559], [8.46, 4.532, 20.062], [2.552, 6.267, 20.267], [8.297, 9.733, 22.282], [0.076, 6.235, 21.215], [0.076, 9.733, 21.224], [6.101, 7.989, 21.183], [0.789, 4.482, 22.989], [4.098, 4.489, 20.293], [4.125, 0.983, 20.311], [1.766, 9.958, 18.241], [9.114, 4.45, 17.989], [3.662, 4.458, 16.388], [7.578, 2.424, 18.502], [9.514, 7.987, 21.924], [8.698, 8.041, 18.113], [3.156, 4.489, 22.1], [2.398, 7.973, 18.29], [0.614, 0.609, 14.156], [2.587, 9.718, 20.253], [0.654, 0.939, 19.241], [0.552, 4.501, 19.007], [3.969, 1.163, 16.518], [5.031, 9.715, 19.709], [0.788, 0.987, 22.998], [9.286, 0.815, 18.292], [4.926, 3.004, 16.928], [10.079, 2.669, 17.812], [3.121, 1.143, 18.443], [1.827, 2.734, 22.149], [0.787, 7.982, 22.996], [7.726, 9.77, 18.609], [10.11, 9.756, 15.52], [4.433, 6.17, 17.146], [0.829, 8.241, 15.181], [2.615, 2.759, 20.351], [10.018, 6.393, 17.715], [6.789, 4.658, 13.77], [2.715, 5.289, 12.808], [9.979, 6.295, 15.032], [5.816, 0.622, 16.634], [7.024, 9.069, 14.479], [8.524, 8.294, 16.12], [1.985, 5.799, 16.307], [3.287, 7.828, 15.69], [3.908, 1.759, 14.611], [9.941, 4.195, 15.953]]}, "structure_after_r2SCAN": {"cell_angstrom": [10.5, 10.5, 28.0], "elements": "O O Si O Si Si Si O O O O Si O O O O O O O Si O Si O Si O Si Si O O Si O Si O O O O O Si O O Si O Si Si O O Si O O O O Si Si O O O Si O Si O O O O O O O O Si O Si Si O O O O O Hf O O Hf Hf Hf O O Hf O O O O O Hf O O Hf Hf Hf Hf O O O O O Hf O Hf O O O Hf O O O O O O O Hf Hf Hf Hf Hf O Hf Hf O O O O O O Hf O O Hf O O O Hf O O Hf O O O O Zr O Pm O Zr O O Pm O O", "tags": "10101110010010010110101010010010010000111011101000000100111001110110001011212111111121122221121212111121122121122222111111212111111121111221111111111111111", "positions_angstrom": [[3.614, 1.262, 9.813], [4.858, 1.587, 7.471], [4.89, 6.728, 9.348], [4.294, 5.002, 6.549], [0.984, 0.238, 12.472], [3.524, 1.532, 11.406], [0.467, 7.799, 11.361], [9.667, 4.363, 5.954], [8.791, 8.791, 8.097], [2.554, 0.399, 12.066], [9.619, 6.216, 7.617], [8.195, 3.984, 6.574], [3.927, 5.853, 10.346], [8.882, 0.385, 5.002], [7.023, 5.058, 6.218], [10.37, 2.794, 9.453], [2.601, 3.229, 5.738], [2.833, 2.965, 11.61], [8.339, 2.568, 10.664], [2.325, 1.642, 5.838], [10.16, 6.72, 12.337], [7.65, 1.052, 5.848], [0.478, 9.273, 11.984], [9.894, 7.629, 8.353], [5.023, 1.593, 12.028], [5.708, 5.776, 6.806], [1.197, 8.036, 6.078], [6.317, 5.561, 12.079], [0.794, 8.129, 7.675], [0.125, 5.529, 6.523], [5.777, 7.618, 10.366], [8.999, 10.402, 8.103], [2.305, 1.253, 7.442], [4.373, 7.282, 12.546], [0.942, 1.291, 5.096], [7.701, 0.554, 7.4], [5.988, 5.991, 8.394], [3.509, 1.893, 8.348], [6.964, 8.05, 12.67], [6.66, 2.518, 14.121], [3.253, 6.407, 11.727], [0.524, 9.231, 5.225], [5.92, 7.141, 11.924], [5.502, 1.43, 13.584], [9.016, 4.547, 13.081], [8.339, 3.732, 8.171], [1.927, 3.907, 12.526], [3.242, 3.494, 8.358], [4.696, 9.592, 6.914], [5.389, 7.23, 6.144], [7.774, 2.646, 5.795], [4.857, 0.524, 6.213], [4.173, 8.086, 6.822], [9.055, 5.101, 10.392], [3.883, 7.493, 8.316], [3.593, 0.827, 5.229], [8.982, 3.684, 9.615], [6.064, -0.047, 13.806], [9.799, 5.172, 11.841], [1.544, 5.079, 7.183], [6.196, 0.616, 5.315], [8.891, 1.051, 16.124], [10.591, 1.334, 11.686], [10.228, 7.617, 9.942], [0.556, 6.672, 5.457], [9.288, 0.298, 9.631], [2.003, 7.324, 11.306], [10.387, 0.167, 5.582], [2.803, 8.039, 5.961], [2.924, 4.26, 6.953], [9.689, 1.637, 10.416], [10.269, 0.291, 7.193], [5.299, 2.609, 19.604], [8.758, 0.874, 20.061], [6.341, 4.36, 21.001], [7.631, 4.251, 16.534], [2.066, 6.106, 21.978], [5.248, 6.12, 19.644], [0.696, 4.419, 11.61], [1.838, 5.914, 18.14], [6.492, 6.135, 16.348], [0.581, 2.313, 15.464], [7.739, 6.142, 14.68], [8.749, 7.746, 20.032], [9.751, 0.857, 21.756], [2.357, 2.696, 16.43], [0.883, 0.5, 16.54], [6.339, 0.859, 21.008], [8.537, 2.607, 22.102], [3.396, 7.858, 21.939], [7.229, 6.112, 20.383], [10.509, 9.173, 17.798], [5.361, 4.922, 14.889], [2.066, 9.603, 21.981], [4.302, 7.857, 20.142], [7.23, 2.608, 20.383], [1.758, 2.59, 18.471], [8.535, 6.102, 22.098], [7.488, 6.405, 18.181], [8.99, 9.646, 13.934], [5.842, 7.912, 15.609], [3.236, 9.759, 16.383], [9.753, 4.358, 21.743], [1.435, 3.292, 13.904], [7.13, 2.198, 16.418], [3.392, 0.855, 21.929], [0.315, 2.599, 21.039], [3.254, 4.292, 18.266], [7.23, 9.609, 20.386], [8.693, 4.419, 19.902], [2.786, 6.151, 20.091], [8.535, 9.603, 22.108], [0.314, 6.105, 21.042], [0.313, 9.603, 21.051], [6.339, 7.859, 21.01], [1.026, 4.352, 22.815], [4.337, 4.357, 20.124], [4.368, 0.853, 20.145], [2.004, 9.821, 18.064], [9.343, 4.275, 17.814], [3.863, 4.306, 16.211], [7.854, 2.366, 18.328], [9.751, 7.858, 21.751], [8.936, 7.902, 17.963], [3.394, 4.359, 21.927], [2.619, 7.825, 18.043], [0.757, 0.543, 14.05], [2.829, 9.56, 20.076], [0.899, 0.801, 19.086], [0.767, 4.357, 18.845], [4.213, 1.029, 16.361], [5.275, 9.584, 19.538], [1.026, 0.858, 22.825], [9.535, 0.669, 18.127], [5.154, 2.884, 16.777], [10.348, 2.514, 17.64], [3.363, 1.006, 18.281], [2.065, 2.604, 21.976], [1.025, 7.852, 22.823], [7.963, 9.642, 18.449], [10.331, 9.596, 15.355], [4.62, 6.017, 16.999], [1.03, 8.074, 15.025], [2.872, 2.624, 20.193], [10.23, 6.257, 17.546], [6.993, 4.593, 13.644], [2.805, 5.271, 12.796], [10.112, 6.184, 14.95], [6.063, 0.511, 16.499], [7.216, 8.955, 14.386], [8.75, 8.162, 15.977], [2.197, 5.651, 16.151], [3.454, 7.668, 15.661], [4.163, 1.694, 14.472], [10.164, 4.093, 15.839]]}, "notes_on_the_results": {"known_limit": "Where our DFT code holds a lanthanide's 4f shell in the core, it uses pslibrary's PAW files with an added f projector. That projector was set by agreement with VASP, so a repeat in VASP isn't wholly independent. "}, "run_times": ["melt and quench of 2 cells with the learned potential PET-MAD, 64 runs (155 atoms): 2,363 to 4,359 s each on 4 vCPUs (AMD EPYC, Intel Xeon).", "r²SCAN relaxation in our DFT code, 127 runs (155 atoms): 109 to 729 s each on 16 vCPUs (AMD EPYC, Intel Xeon).", "HSE06 single point in our DFT code, 4 runs (155 atoms): 402 to 594 s each on 16 vCPUs (AMD EPYC)."]}